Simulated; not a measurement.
{"formula": "Ca2Cu6P5", "space_group": "I4/mmm", "property": "relaxed structure and formation energy", "method": {"name": "r²SCAN", "program": "dft", "known_error": "On compounds other than oxides and halides in our tests, it missed measured formation enthalpies by 0.06 eV per atom and volumes by 1.6% on average. Its competing phases and elements may have used any of our builds. Put on one zero, their energies agreed within 0.13 meV per atom in nine of ten, but about one magnetic run in fifty ended in another state."}, "notes": ["A learned potential took the relaxation's first steps, and DFT finished it. No distortion of lower symmetry was looked for, except any that an order of spins or orbitals brings, so the crystal may be unstable against one.", "The hull is built from a list of measured and predicted phases of these elements, in the same method. Most of those were relaxed by a learned potential and then loosely by DFT, which in a few left the potential's cell as it was.", "In our tests the cohesive energies of 22 transition metals missed by 0.4 eV per atom on average, and a compound carries its elements' errors in proportion.", "The states at the Fermi level are averaged over about 0.1 eV.", "A label such as Cu1 counts that element's sites, in the structure's order.", "The formation energy is relative to fcc Ca, fcc Cu and black P (measured enthalpies usually start from red P or else from white P, which lies higher).", "Our list of phases has no other structure of this formula, so none was compared."], "structure": {"cell": {"a": 3.984, "c": 24.501}, "sites": [["Ca", "4e", 0, 0, 0.149], ["Cu", "4d", 0, 0.5, 0.25], ["Cu", "8g", 0, 0.5, 0.0536], ["P", "2a", 0, 0, 0], ["P", "4e", 0, 0, 0.3024], ["P", "4e", 0, 0, 0.3944]], "relaxed_in": "r²SCAN", "before_relaxation": {"source": "a calculated one from the Materials Project", "space_group": "I4/mmm", "cell": {"a": 3.992, "c": 24.409}, "sites": [["Ca", "4e", 0, 0, 0.149], ["Cu", "4d", 0, 0.5, 0.25], ["Cu", "8g", 0, 0.5, 0.0534], ["P", "2a", 0, 0, 0], ["P", "4e", 0, 0, 0.3024], ["P", "4e", 0, 0, 0.3945]]}}, "values": {"formation_energy_eV_per_atom": -0.549, "energy_above_hull_meV_per_atom": 1, "cohesive_energy_eV_per_atom": 3.97, "band_gap_eV": 0.0, "states_at_fermi_level_per_eV_per_atom": 0.17, "unenhanced_sommerfeld_coefficient_mJ_per_K2_per_mol_of_atoms": 0.4, "density_g_per_cm3": 5.26, "volume_Å3_per_atom": 14.96, "magnetic_order": "none", "dimensions_of_bonding": 3, "is_polar": false, "nearest_neighbours_Å": {"P–P": 2.25, "Cu–P": 2.36, "Ca–P": 3.01}, "neighbours": {"Ca": "8 P (4 at 3.01 and 4 at 3.06 Å) and 4 Cu at 3.07 Å [2 more P at 3.65 to 3.76 Å]", "Cu1": "4 P at 2.37 Å and 4 Cu at 2.82 Å [CuP₄ tetrahedron, angles 107 to 114°]", "Cu2": "4 P (2 at 2.36 and 2 at 2.39 Å), 5 Cu (1 at 2.63 and 4 at 2.82 Å) and 2 Ca at 3.07 Å [CuP₄ tetrahedron, angles 107 to 115°]", "P1": "8 Cu at 2.39 Å", "P2": "1 P at 2.25 Å, 4 Cu at 2.37 Å and 4 Ca at 3.06 Å", "P3": "1 P at 2.25 Å, 4 Cu at 2.36 Å and 4 Ca at 3.01 Å"}, "shortest_distances_of_other_pairs_Å": {"Ca–Ca": 3.98}, "lowest_mixture_of_other_formulas": [{"formula": "CaCu4P3", "space_group": "P4/mmm", "share_of_atoms": 0.615, "formation_energy_eV_per_atom": -0.475, "structure_is_from": "Alexandria"}, {"formula": "Ca2Cu3P4", "space_group": "Ibam", "share_of_atoms": 0.277, "formation_energy_eV_per_atom": -0.733, "structure_is_from": "OQMD"}, {"formula": "CaCu4P2", "space_group": "P4_2/mnm", "share_of_atoms": 0.108, "formation_energy_eV_per_atom": -0.514, "structure_is_from": "the Materials Project"}], "energy_above_that_mixture_meV_per_atom": 1}, "measured": ["The measured Debye temperature is 265 K, from the heat capacity's T³ term, on a polycrystal (Li et al., arXiv:1509.02508, 2015).", "The measured resistivity is about 9 μΩ cm, at room temperature, by a four-probe method, on a polycrystal (Li et al., arXiv:1509.02508, 2015).", "The measured Sommerfeld coefficient is 5.64 mJ/K² per mole of formula units, from 1.8 to 10 K, from the heat capacity, on a polycrystal (Li et al., arXiv:1509.02508, 2015).", "Measured: Sommerfeld coefficient 0.434 mJ/(K² mol of atoms) (from 1.8 to 10 K, from the heat capacity, on a polycrystal)."], "notes_on_the_results": {"notes": ["Through its 8 P, Ca shares faces with 4 Ca, edges with 4 Ca and 8 Cu, and corners with 16 Cu. Through its 4 P, Cu1 shares edges with 4 Ca and 4 Cu, and corners with 8 Ca and 4 Cu (Cu–P–Cu 114°). Through its 4 P, Cu2 shares edges with 2 Ca and 5 Cu, and corners with 4 Ca and 10 Cu (Cu–P–Cu 108 to 180°).", "The relaxed crystal is itself among the listed phases, one from the Materials Project, and the Materials Project or the COD lists a sample in its space group.", "No lower state came from starting with parallel spins."]}, "run_times": {"relaxation_and_ground_state": ["r²SCAN single point, 5 runs (13 atoms): from 12 s (243 k-points, light settings) to 24 s (484 k-points) on 4 vCPUs (AMD EPYC), summing to 88 s.", "r²SCAN relaxation (13 atoms, 200 k-points, 5 steps): 7 s on 16 vCPUs (AMD EPYC).", "r²SCAN single point with band energies (13 atoms, 256 k-points, bands at 119 k-points): 12 s on 16 vCPUs (AMD EPYC).", "Together these used 11 vCPU-minutes."]}}